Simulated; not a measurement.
{"material": "amorphous SiO₂/largely crystalline HfO₂ with an oxide layer of 50% Ra and 50% Th", "family": "dipole layers between amorphous silica and largely crystalline hafnia", "design": {"dopant": "Ra", "codopant": "Th", "share": 50}, "added_cations_1e14_per_cm2": {"Ra": 3.63, "Th": 3.63}, "method": "Learned potentials made this structure. NEP89 quenched the two films, and PET-MAD relaxed them, and then, with every mass set to 25 u, melted the middle of the stack at 5000 K, held it at 3200 K for 4.5 ps, cooled it to 1400 K in 9 ps and then to 100 K, and relaxed it. r²SCAN at 500 eV (PAW, Γ point, dipole correction) then relaxed it for up to 12 steps, towards 0.12 eV/Å. Atoms tagged 0 stayed where the potentials put them, and those tagged 2 moved as one body. The undoped stacks' and crystalline oxides' values were calculated beforehand in the DFT code, with the same PAW files. A threshold shift is the vacuum step of a blank, which is the same stack with a layer of HfO₂, less this stack's.", "check_against_measurements": "This method missed its check: for six elements, differences between mean shifts were 0.32 V off, where 0.25 was allowed and predicting no change gives 0.44. That supports a large change's direction, and not its size. The other quantities are unchecked. No measured shift was compared for Ra. No measured shift was compared for Th.", "limits": "There is no silicon channel, gate metal or fixed charge, and the layer was put at the interface by hand. The potentials have no explicit long-range electrostatics. PET-MAD's energies favour large dipoles more than r²SCAN's do, so it probably exaggerates differences between layers. The slab's free faces can set its gap. The melt's height is fixed by an assumed volume for each oxide, which the added thickness mostly repeats.", "note": "This is one small glass. Its step scatters from glass to glass by 0.6 to 1.2 V, depending on the layer, so only the mean of many is a prediction. A state's shares are as the DFT code divides it among the atoms, and another division would give other shares.", "zero_of_the_shifts": "The blank only adds HfO₂ to HfO₂, which should shift nothing, yet its vacuum step lies 0.26 ± 0.05 V from that of the stack with no layer, for an unknown cause. So the zero of these shifts is unsure by about that much, and those from the blank were mostly more negative than the measured ones.", "threshold_shift_of_all_cells_V": {"mean": -0.759, "standard_error": 0.076, "cells": 128, "mean_from_the_stack_with_no_layer": -0.494}, "r2SCAN": {"vacuum_step_hafnia_less_silica_eV": -1.836, "slab_gap_eV": 3.735, "highest_filled_state_shares": {"Si": 0.0, "O": 0.93, "Hf": 0.02, "Th": 0.02, "Ra": 0.02}, "lowest_empty_state_shares": {"Si": 0.0, "O": 0.39, "Hf": 0.57, "Th": 0.02, "Ra": 0.02}, "threshold_shift_V": 0.875, "largest_force_left_eV_per_angstrom": 0.109, "dopants": {"Ra": {"effective_coordination_number": 5.68, "oxygen_bond_angstrom": 2.752, "share_of_its_oxygens_on_Si": 0.15, "share_of_its_oxygens_on_Hf": 0.85}, "Th": {"effective_coordination_number": 5.3, "oxygen_bond_angstrom": 2.319, "share_of_its_oxygens_on_Si": 0.37, "share_of_its_oxygens_on_Hf": 0.68}}, "Si_O_Si_bridges": 43, "oxygens_on_one_Si": 10, "O_O_bonds": 0}, "structure_from_the_learned_potentials": {"cell_angstrom": [10.5, 10.5, 30.0], "elements": "Si O Si O O Si Si O Si O O O O Si O Si O O O O Si O Si O O Si Si Si O O O O Si O O Si O O O Si O O O Si O Si O O O O O O O Si Si O O O O O O O Si Si Si O Si O O Si O O Hf Hf Hf Hf Hf O O O Hf Hf O Hf Hf O O O O O O Hf O O O O O O Hf Hf O Hf O O O O O O Hf O O O Hf O Hf O Hf Hf O O O O O Hf O Hf O O O O O Hf Hf O Hf Hf O O O O O O O O O O Th Th O O O Ra O O Th O Ra Ra Th O Ra O O O", "tags": "11110010100100000000010111100001010100101010001010110011000111111111001122212222211122112112121211111212111212122212112122121212122112212111212211111111111111111111", "positions_angstrom": [[6.994, 4.756, 9.091], [3.03, 5.422, 9.418], [0.428, 1.408, 11.301], [10.245, 0.103, 12.068], [0.617, 8.298, 5.774], [5.634, 7.336, 8.454], [4.203, 4.923, 10.437], [6.863, 6.361, 8.904], [9.816, 9.107, 11.491], [8.092, 10.269, 7.85], [0.619, 5.64, 5.909], [4.741, 7.853, 9.676], [3.835, 1.949, 5.283], [0.667, 4.243, 6.739], [4.625, 6.351, 7.628], [8.202, 0.136, 6.255], [4.425, 3.103, 7.525], [7.179, 9.641, 5.444], [0.771, 4.534, 8.338], [8.822, 2.155, 8.484], [4.677, 1.736, 8.363], [5.533, 4.311, 9.694], [8.435, 2.931, 7.117], [2.783, 9.594, 9.865], [8.99, 5.285, 17.803], [9.108, 6.581, 16.676], [3.404, 2.176, 11.276], [1.352, 7.004, 6.37], [7.817, 1.752, 6.133], [5.42, 7.312, 5.282], [9.778, 3.491, 6.417], [0.197, 8.913, 10.15], [3.579, 0.453, 5.926], [7.725, 3.541, 12.526], [2.006, 3.444, 6.307], [4.152, 9.015, 10.617], [9.753, 10.49, 5.775], [1.272, 7.04, 8.003], [3.766, 8.643, 12.156], [5.799, 8.831, 5.848], [4.449, 1.724, 12.438], [2.869, 7.014, 5.821], [1.939, 1.718, 11.837], [7.788, 0.97, 8.898], [6.238, 1.427, 8.687], [0.658, 9.84, 6.271], [8.21, 4.398, 10.098], [2.009, 0.063, 5.717], [0.854, 6.183, 10.542], [0.725, 9.852, 7.88], [6.854, 10.334, 12.986], [8.208, 8.912, 11.286], [3.978, 0.544, 7.504], [3.627, 3.347, 6.129], [0.284, 6.335, 12.056], [0.765, 0.926, 9.792], [5.976, 8.555, 7.441], [4.214, 4.76, 5.53], [7.401, 4.099, 7.64], [5.12, 4.739, 14.288], [10.266, 7.837, 12.401], [3.849, 1.764, 9.779], [8.884, 3.92, 11.494], [1.491, 5.809, 9.095], [7.076, 10.101, 11.419], [0.049, 6.47, 15.95], [1.224, 9.916, 9.399], [9.598, 5.237, 12.188], [4.566, 9.791, 5.365], [4.319, 6.324, 6.026], [10.0, 2.734, 11.344], [4.636, 5.997, 11.544], [6.82, 4.45, 23.186], [9.407, 2.697, 24.285], [4.157, 9.699, 24.278], [4.153, 2.845, 14.202], [9.409, 9.696, 24.282], [8.26, 0.95, 24.71], [5.411, 6.198, 22.702], [2.689, 6.199, 22.897], [1.573, 4.45, 23.189], [5.27, 6.349, 20.49], [1.708, 7.915, 21.068], [2.192, 6.01, 20.435], [9.406, 6.196, 24.284], [5.451, 4.452, 24.661], [9.5, 0.643, 20.213], [3.608, 6.317, 19.017], [0.2, 7.952, 24.651], [4.266, 8.414, 20.318], [3.875, 4.824, 21.025], [1.573, 7.95, 23.181], [7.886, 6.395, 15.639], [8.259, 4.45, 24.713], [4.243, 2.853, 16.308], [0.2, 4.445, 24.658], [3.675, 3.305, 18.916], [6.202, 2.578, 18.988], [6.127, 1.861, 16.638], [0.978, 4.814, 15.044], [6.21, 6.083, 18.714], [6.822, 7.945, 23.183], [6.687, 7.878, 21.05], [2.686, 2.702, 22.901], [2.926, 6.035, 15.737], [4.211, 0.65, 20.307], [6.265, 2.273, 14.726], [0.162, 2.692, 22.703], [4.798, 2.932, 20.504], [7.941, 6.196, 22.891], [1.368, 6.047, 13.258], [5.408, 2.708, 22.701], [6.824, 0.95, 23.183], [2.686, 9.7, 22.889], [5.765, 9.759, 20.612], [5.449, 0.951, 24.65], [0.122, 2.224, 20.613], [2.651, 9.753, 20.497], [8.26, 7.942, 24.71], [1.601, 0.951, 21.103], [7.936, 2.701, 22.896], [3.01, 7.953, 24.708], [8.921, 3.314, 19.598], [4.157, 2.701, 24.287], [6.404, 4.486, 20.755], [1.571, 0.949, 23.183], [1.476, 4.226, 16.987], [3.01, 0.948, 24.708], [1.047, 4.308, 20.677], [0.159, 9.701, 22.697], [5.451, 7.95, 24.654], [7.857, 1.249, 19.31], [7.306, 4.376, 18.758], [3.009, 4.453, 24.718], [4.158, 6.2, 24.287], [0.235, 4.413, 18.537], [5.409, 9.695, 22.694], [3.447, 3.794, 11.347], [7.839, 0.715, 10.486], [0.732, 2.475, 18.782], [0.166, 6.195, 22.704], [6.718, 1.045, 21.092], [0.2, 0.945, 24.657], [7.933, 9.697, 22.901], [1.824, 9.705, 18.792], [5.535, 9.933, 10.804], [4.793, 10.159, 13.826], [7.547, 4.273, 14.567], [4.574, 8.104, 14.763], [9.723, 3.966, 14.94], [0.893, 6.267, 18.93], [9.446, 8.35, 20.151], [7.939, 1.434, 17.342], [7.035, 9.895, 19.081], [3.772, 6.45, 13.486], [6.534, 4.074, 16.91], [2.4, 1.343, 17.284], [6.395, 8.339, 16.914], [4.061, 4.834, 17.265], [5.342, 0.09, 16.3], [1.785, 8.11, 16.793], [2.424, 3.731, 14.24], [3.315, 0.986, 14.696], [9.045, 7.948, 17.524]]}, "structure_after_r2SCAN": {"cell_angstrom": [10.5, 10.5, 30.0], "elements": "Si O Si O O Si Si O Si O O O O Si O Si O O O O Si O Si O O Si Si Si O O O O Si O O Si O O O Si O O O Si O Si O O O O O O O Si Si O O O O O O O Si Si Si O Si O O Si O O Hf Hf Hf Hf Hf O O O Hf Hf O Hf Hf O O O O O O Hf O O O O O O Hf Hf O Hf O O O O O O Hf O O O Hf O Hf O Hf Hf O O O O O Hf O Hf O O O O O Hf Hf O Hf Hf O O O O O O O O O O Th Th O O O Ra O O Th O Ra Ra Th O Ra O O O", "tags": "11110010100100000000010111100001010100101010001010110011000111111111001122212222211122112112121211111212111212122212112122121212122112212111212211111111111111111111", "positions_angstrom": [[6.981, 4.752, 9.088], [3.018, 5.432, 9.423], [0.404, 1.396, 11.297], [10.238, 0.08, 12.068], [0.617, 8.298, 5.774], [5.634, 7.336, 8.454], [4.194, 4.919, 10.432], [6.863, 6.361, 8.904], [9.804, 9.09, 11.473], [8.092, 10.269, 7.85], [0.619, 5.64, 5.909], [4.727, 7.845, 9.666], [3.835, 1.949, 5.283], [0.667, 4.243, 6.739], [4.625, 6.351, 7.628], [8.202, 0.136, 6.255], [4.425, 3.103, 7.525], [7.179, 9.641, 5.444], [0.771, 4.534, 8.338], [8.822, 2.155, 8.484], [4.677, 1.736, 8.363], [5.516, 4.307, 9.677], [8.435, 2.931, 7.117], [2.774, 9.594, 9.849], [8.841, 5.108, 17.761], [8.959, 6.404, 16.648], [3.392, 2.164, 11.255], [1.352, 7.004, 6.37], [7.817, 1.752, 6.133], [5.42, 7.312, 5.282], [9.778, 3.491, 6.417], [0.198, 8.897, 10.145], [3.579, 0.453, 5.926], [7.666, 3.494, 12.508], [2.006, 3.444, 6.307], [4.131, 9.002, 10.612], [9.753, 10.49, 5.775], [1.272, 7.04, 8.003], [3.718, 8.622, 12.138], [5.799, 8.831, 5.848], [4.439, 1.685, 12.397], [2.869, 7.014, 5.821], [1.919, 1.721, 11.81], [7.788, 0.97, 8.898], [6.238, 1.427, 8.687], [0.658, 9.84, 6.271], [8.188, 4.375, 10.093], [2.009, 0.063, 5.717], [0.816, 6.172, 10.531], [0.725, 9.852, 7.88], [6.855, 10.299, 12.967], [8.199, 8.894, 11.247], [3.978, 0.544, 7.504], [3.627, 3.347, 6.129], [0.233, 6.306, 12.042], [0.728, 0.914, 9.789], [5.976, 8.555, 7.441], [4.214, 4.76, 5.53], [7.401, 4.099, 7.64], [5.055, 4.641, 14.34], [10.237, 7.818, 12.393], [3.831, 1.754, 9.76], [8.835, 3.89, 11.498], [1.478, 5.81, 9.095], [7.066, 10.082, 11.401], [-0.125, 6.289, 15.88], [1.216, 9.912, 9.399], [9.541, 5.218, 12.176], [4.566, 9.791, 5.365], [4.319, 6.324, 6.026], [9.969, 2.714, 11.354], [4.64, 5.974, 11.548], [6.562, 4.31, 23.166], [9.149, 2.556, 24.265], [3.899, 9.559, 24.258], [4.053, 2.727, 14.182], [9.151, 9.556, 24.262], [8.002, 0.81, 24.69], [5.153, 6.057, 22.682], [2.431, 6.058, 22.877], [1.315, 4.309, 23.169], [5.069, 6.192, 20.442], [1.463, 7.796, 21.046], [1.998, 5.883, 20.42], [9.148, 6.055, 24.264], [5.193, 4.312, 24.641], [9.284, 0.521, 20.223], [3.422, 6.161, 18.999], [-0.058, 7.811, 24.631], [4.037, 8.279, 20.305], [3.672, 4.685, 21.024], [1.315, 7.81, 23.161], [7.73, 6.208, 15.622], [8.001, 4.309, 24.693], [4.1, 2.712, 16.291], [-0.058, 4.305, 24.639], [3.541, 3.225, 18.871], [6.029, 2.421, 18.956], [5.954, 1.7, 16.649], [0.865, 4.711, 14.978], [6.021, 5.907, 18.674], [6.564, 7.804, 23.163], [6.456, 7.725, 21.045], [2.428, 2.561, 22.881], [2.775, 5.977, 15.707], [3.997, 0.524, 20.281], [6.13, 2.098, 14.725], [-0.096, 2.551, 22.683], [4.589, 2.779, 20.454], [7.683, 6.055, 22.871], [1.305, 5.986, 13.23], [5.149, 2.567, 22.682], [6.565, 0.809, 23.163], [2.428, 9.56, 22.87], [5.536, 9.607, 20.595], [5.191, 0.811, 24.63], [-0.088, 2.11, 20.579], [2.421, 9.644, 20.441], [8.002, 7.802, 24.69], [1.361, 0.802, 21.104], [7.678, 2.561, 22.876], [2.752, 7.813, 24.688], [8.742, 3.167, 19.576], [3.899, 2.561, 24.267], [6.2, 4.331, 20.737], [1.313, 0.809, 23.163], [1.348, 4.07, 16.914], [2.752, 0.808, 24.689], [0.868, 4.193, 20.725], [-0.099, 9.56, 22.677], [5.193, 7.81, 24.634], [7.646, 1.072, 19.304], [7.146, 4.215, 18.736], [2.751, 4.312, 24.698], [3.9, 6.06, 24.267], [0.101, 4.261, 18.462], [5.151, 9.555, 22.674], [3.436, 3.782, 11.332], [7.834, 0.706, 10.482], [0.609, 2.358, 18.794], [-0.092, 6.054, 22.684], [6.48, 0.903, 21.082], [-0.058, 0.804, 24.637], [7.675, 9.556, 22.881], [1.623, 9.635, 18.742], [5.524, 9.909, 10.799], [4.788, 10.076, 13.815], [7.425, 4.1, 14.596], [4.607, 7.99, 14.693], [9.648, 3.791, 14.909], [0.73, 6.103, 18.894], [9.267, 8.254, 20.158], [7.771, 1.24, 17.339], [6.844, 9.725, 19.099], [3.726, 6.342, 13.51], [6.45, 3.875, 16.881], [2.086, 1.255, 17.04], [6.279, 8.188, 16.905], [3.895, 4.723, 17.197], [5.178, -0.05, 16.273], [1.505, 7.991, 16.789], [2.384, 3.705, 14.18], [3.222, 0.89, 14.568], [8.93, 7.761, 17.497]]}, "run_times": ["melt and quench of 2 cells with the learned potential PET-MAD, 64 runs (164 atoms): 2,146 to 8,077 s each on 4 vCPUs (AMD EPYC, Intel Xeon).", "r²SCAN relaxation, 128 runs (164 atoms): 296 to 2,464 s each on 16 vCPUs (AMD EPYC, Intel Xeon).", "HSE06 single point, 4 runs (164 atoms): 992 to 1,272 s each on 16 vCPUs (Intel Xeon)."]}